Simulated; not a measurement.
{"formula": "Ba2LaRuO6", "space_group": "C2/m", "property": "band gap and magnetic moments under pressure", "method": {"name": "r²SCAN, from cells of slightly less and more volume with the shape and atoms relaxed, at 0 K", "program": "dft", "known_error": "In our tests of r²SCAN on nine mostly stiff crystals without moments, the gap's dE/d ln V was on average 1.0 eV from the measured one and its dE/dP 7 meV per GPa, though a soft crystal's error per GPa can be many times that, and those tests say nothing of a magnet's slopes."}, "notes": ["The remaining notes are on the crystal's structure and ground state.", "r²SCAN can choose the wrong magnetic order, or give one to a crystal that really has none."], "caution": "Some of these results are doubtful; see the notes after them.", "values": {"gap_slope_with_pressure_meV_per_GPa": null, "gap_slope_with_log_volume_eV": null, "least_direct_gap_slope_with_log_volume_eV": null, "log_moment_slope_with_log_volume": null, "hydrostatic_bulk_modulus_GPa": null}, "structure": {"cell": {"a": 10.446, "b": 6.027, "c": 6.098, "beta": 125.24}, "sites": [["Ba", "4i", 0.2477, 0, 0.7443], ["La", "2a", 0, 0, 0], ["Ru", "2d", 0, 0.5, 0.5], ["O", "4i", 0.2738, 0, 0.2219], ["O", "8j", 0.0278, 0.2709, 0.3029]], "relaxed_in": "r²SCAN", "starting_structure": "a measured one from the Crystallography Open Database"}, "ground_state": {"method": "r²SCAN", "program": "dft", "energy_above_hull_meV_per_atom": 0, "band_gap_eV": 1.16, "magnetic_order": "antiferromagnetic"}, "notes_on_the_results": {"notes": ["Under pressure the cell shears or folds, by up to 13.9%, so no slope is given.", "Its elastic constants didn't settle whether the structure is mechanically stable, and these results are for it with its symmetry kept.", "The remaining notes are on the crystal's structure and ground state.", "The crystal's relaxation began in space group P-1 with 10 atoms in the primitive cell, and ended within 0.03 Å of the higher symmetry of space group C2/m.", "Without a U, the gap in r²SCAN of a compound with moments on an open d shell can be several times too narrow.", "The ground state leaves out spin–orbit coupling, which is strong on Ru, and can change or remove the moments, and with them the order and any gap."]}, "run_times": {"this_property": ["r²SCAN relaxation in a fixed cell, 9 runs (20 atoms, 108 k-points, spin-polarised): from 22 s (3 steps) to 68 s (5 steps) on 16 vCPUs, summing to 6.4 min."]}}